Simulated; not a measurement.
{"formula": "Eu5Sn2As6", "space_group": "Pbam", "property": "plasma frequency and Fermi velocity", "method": {"name": "r²SCAN+rVV10", "program": "The DFT code and BoltzTraP2 26.3.1", "known_error": "In our tests on 28 metals, its plasma frequencies missed the measured ones by 13% in the median and were mostly too high, most of all in the magnets Fe and FeSn, at 1.7 and 2.6 times the measured."}, "notes": ["BoltzTraP2 interpolated the bands from 990 irreducible k-points. The sums over the Fermi surface are at 300 K, without spin–orbit coupling. The plasma frequency is Drude's, unscreened. All electrons are taken to have one mean free path λ, which isn't calculated. Correlations that make electrons heavier are left out.", "These are the figures of the magnetic order that is given, and can change much with that order.", "The remaining notes are on the crystal's structure and ground state.", "r²SCAN can make the volume of a compound of divalent Eu 5% too small."], "caution": "Some of these results are doubtful; see the notes after them.", "values": {"plasma_frequency_eV": 0.95, "rms_fermi_velocity_1e5_m_per_s": 2.24, "resistivity_times_mean_free_path_1e-16_ohm_m2": 147, "lowest_plasma_frequency_eV": 0.62, "highest_plasma_frequency_eV": 1.39, "resistivity_times_mean_free_path_along_best_axis_1e-16_ohm_m2": 87.6, "resistivity_times_mean_free_path_along_worst_axis_1e-16_ohm_m2": 228, "spin_polarisation_of_current_percent": -29}, "structure": {"cell": {"a": 12.089, "b": 13.735, "c": 4.205}, "sites": [["Eu", "2a", 0, 0, 0], ["Eu", "4g", 0.1253, 0.2448, 0], ["Eu", "4g", 0.1305, 0.566, 0], ["Sn", "4h", 0.2094, 0.8927, 0.5], ["As", "4g", 0.125, 0.7982, 0], ["As", "4h", 0.0733, 0.3963, 0.5], ["As", "4h", 0.1689, 0.0824, 0.5]], "relaxed_in": "r²SCAN+rVV10", "starting_structure": "a measured one from the Crystallography Open Database"}, "ground_state": {"method": "r²SCAN+rVV10", "program": "dft", "energy_above_hull_meV_per_atom": 0, "magnetic_order": "ferromagnetic"}, "notes_on_the_results": {"notes": ["The plasma frequency is 1.39 eV along c, 0.64 along b and 0.62 along a, with a root mean square of 0.95.", "The resistivity times λ is 87.6 × 10⁻¹⁶ Ω m² along c, 218 along b and 228 along a, with a harmonic mean of 147.", "The mean plasma frequency is 0.57 eV for the majority spin and 0.77 eV for the minority spin, which add in squares. In these sums the two spins have 0.15 and 0.04 states per eV and atom, with root-mean-square velocities of 1.48 and 4.07 × 10⁵ m/s. With one relaxation time, the current's spin polarisation is 29%, in favour of the minority spin.", "r²SCAN+rVV10 puts europium's filled 4f states too high, so the real crystal may be a semiconductor, with no Fermi surface.", "The remaining notes are on the crystal's structure and ground state.", "r²SCAN puts europium's filled 4f states too high, which often closes a gap, and then makes its magnetic order unreliable. In that functional the crystal's electrons nearly fill whole bands, so the real one may well be a semiconductor.", "Spin–orbit coupling takes the ground state's density of states at the Fermi level from 0.22 to 0.50 per eV per atom.", "r²SCAN+rVV10 can choose the wrong magnetic order in a metal."]}, "run_times": {"this_property": ["r²SCAN+rVV10 single point with band energies, 18 runs (26 atoms, 144 k-points, spin-polarised): from 81 s (bands at 30 k-points) to 6.0 min (bands at 160 k-points) on 16 vCPUs, summing to 73 min.", "BoltzTraP2, band interpolation and Boltzmann transport, 5 runs (26 atoms, 80 bands): from 6 s (30 irreducible k-points) to 23 s (990 irreducible k-points) on 4 vCPUs (AMD EPYC), summing to 53 s.", "Together these used 20 vCPU-hours."]}}